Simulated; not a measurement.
{"formula": "YI3", "space_group": "R-3", "property": "lattice thermal conductivity", "of": {"temperature_K": 300}, "method": {"name": "the phonons' Boltzmann equation with three-phonon, four-phonon and isotope scattering, and wave-like tunnelling between branches, on forces from r²SCAN+rVV10", "program": "The DFT code, phono3py 4.13 and FourPhonon 1.3, with our own scripts for the force constants", "known_error": "In our test of r²SCAN+rVV10 near 300 K on 14 crystals of layers or chains, and none of molecules, it was typically a factor of 1.4 from the measured value, and mostly too high."}, "notes": ["The conductivity is a mean over directions, for the perfect lattice as it is at 0 K, whether or not that survives to this temperature.", "The force constants were fitted to the forces in 170 randomly displaced supercells, with Born charges found by perturbation theory with r²SCAN.", "Across weak bonds the value is the least sure: in three layered crystals, other random supercells moved it by 11 to 24%, and the ratio of the best direction to the worst by up to 37%.", "The strongest bonds set the cubic forces' share, which says little of a loosely held atom.", "The carriers' medians are weighted by the heat that each mode carries, and that of the free path needn't be the product of the other two. These medians follow whichever modes still carry the heat, so more scattering can raise them.", "The carriers' speed along a direction is only its part that way, and the figures that name no direction are of the mean.", "Branches are counted from the lowest at each wavevector.", "The phonons' mesh has 1,089 wavevectors, and a listed mode's share of the heat is that of all its equivalent wavevectors together. The modes nearest Γ also stand for the longer waves that the mesh misses, so their shares, and those of the lowest frequencies, depend on the mesh. The four-phonon rates are sampled at random, so the lifetime and share of a mode that is scattered mostly that way can be far off.", "Tunnelling between branches is in the conductivity, and is left out of the shares of the heat and of the medians.", "Wavevectors q are in the reciprocal axes of the conventional cell.", "The values leave out spin–orbit coupling.", "The remaining notes are on the crystal's structure and ground state.", "The gap of a halide in r²SCAN+rVV10 is typically 25 to 35% too narrow, by our tests.", "With spin–orbit coupling a gap in r²SCAN+rVV10 is usually too narrow, so it needn't be nearer the real one than the gap without."], "caution": "Some of these results are doubtful; see the notes after them.", "values": {"conductivity_W_per_m_K": 0.76, "conductivity_by_axis_W_per_m_K": {"a": 0.92, "b": 0.92, "c": 0.43}, "isotopically_pure_conductivity_W_per_m_K": 0.76, "conductivity_in_100_nm_grains_W_per_m_K": 0.63, "conductivity_by_axis_within_one_100_nm_grain_W_per_m_K": {"a": 0.77, "b": 0.77, "c": 0.36}, "frequency_below_which_heat_is_carried_in_100_nm_grains_cm-1": {"50%": 27, "90%": 72}, "percent_of_heat_by_the_lowest_three_branches_in_100_nm_grains": 70, "lattice_thermal_diffusivity_mm2_per_s": 0.79, "isochoric_heat_capacity_MJ_per_m3_K": 0.96, "heat_carriers": {"median_free_path_nm": 14, "median_speed_km_per_s": 1.1, "median_lifetime_ps": 11, "percent_of_heat_capacity_that_carries_half_the_heat": 2.4}, "heat_carriers_along_the_best_direction": {"median_speed_km_per_s": 0.89, "median_lifetime_ps": 11, "percent_of_heat_capacity_that_carries_half_the_heat": 1.8}, "heat_carriers_along_the_worst_direction": {"median_speed_km_per_s": 0.81, "median_lifetime_ps": 13, "percent_of_heat_capacity_that_carries_half_the_heat": 0.73}, "frequency_below_which_heat_is_carried_cm-1": {"50%": 25, "90%": 61}, "percent_of_heat_by_frequency_cm-1": {"0 to 20": 37, "20 to 40": 39, "40 to 60": 13, "60 to 80": 2, "80 to 100": 0, "100 to 120": 0, "120 to 140": 0, "140 to 160": 1, "160 to 180": 3, "over 180": 3}, "percent_of_heat_by_branch": {"1": 22, "2": 27, "3": 26, "4": 1, "5": 3, "6": 1, "7 to 24": 19}, "modes_that_carry_the_most_heat": [{"branch": 3, "at": "q = (1/11, 0, 0)", "equivalent_wavevectors": 6, "frequency_cm-1": 11, "speed_km_per_s": 2.4, "lifetime_ps": 52, "percent_of_heat": 4.7}, {"branch": 2, "at": "q = (1/11, 0, 0)", "equivalent_wavevectors": 6, "frequency_cm-1": 7, "speed_km_per_s": 1.4, "lifetime_ps": 68, "percent_of_heat": 2.1}, {"branch": 1, "at": "q = (1/11, 0, 0)", "equivalent_wavevectors": 6, "frequency_cm-1": 5, "speed_km_per_s": 1.1, "lifetime_ps": 86, "percent_of_heat": 1.7}, {"branch": 3, "at": "q = (0, 1/11, 1/3)", "equivalent_wavevectors": 6, "frequency_cm-1": 14, "speed_km_per_s": 2.0, "lifetime_ps": 21, "percent_of_heat": 1.4}, {"branch": 3, "at": "q = (1/11, 0, 1/3)", "equivalent_wavevectors": 6, "frequency_cm-1": 14, "speed_km_per_s": 2.0, "lifetime_ps": 22, "percent_of_heat": 1.4}, {"branch": 3, "at": "q = (1/11, 1/11, 0)", "equivalent_wavevectors": 6, "frequency_cm-1": 19, "speed_km_per_s": 2.1, "lifetime_ps": 22, "percent_of_heat": 1.4}, {"branch": 2, "at": "q = (0, 1/11, 1/3)", "equivalent_wavevectors": 6, "frequency_cm-1": 10, "speed_km_per_s": 1.4, "lifetime_ps": 39, "percent_of_heat": 1.2}, {"branch": 1, "at": "q = (1/11, 0, 1/3)", "equivalent_wavevectors": 6, "frequency_cm-1": 8, "speed_km_per_s": 1.3, "lifetime_ps": 41, "percent_of_heat": 1.2}], "heat_capacity_weighted_anharmonic_linewidth_percent_of_frequency": 2.5, "cubic_forces_at_classical_thermal_displacements_percent_of_harmonic": 21, "four_phonon_percent_of_heat_carrying_phonons_scattering": 18, "tunnelling_percent_of_conductivity": 9}, "structure": {"cell": {"a": 7.493, "c": 20.812}, "sites": [["Y", "6c", 0, 0, 0.1663], ["I", "18f", 0.0009, 0.3423, 0.4158]], "relaxed_in": "r²SCAN+rVV10", "starting_structure": "a measured one from the Crystallography Open Database"}, "ground_state": {"method": "r²SCAN+rVV10", "program": "dft", "energy_above_hull_meV_per_atom": 0, "magnetic_order": "none"}, "notes_on_the_results": {"notes": ["The conductivity would be 23% higher without four-phonon scattering, and 2% lower in the relaxation-time approximation.", "Our own correction for the longest sound waves, which phono3py's mesh samples poorly, gives 7% of the conductivity.", "The grains' walls are taken to scatter every phonon. The conductivity in grains includes 0.07 W/(m K) of tunnelling, which was calculated again with the walls' scattering added to the modes' widths. The values by axis within one grain include tunnelling.", "Tunnelling isn't calculated again for the mean values without four-phonon scattering and with one isotope of each element, but is held at 0.07 W/(m K).", "By the fitted force constants, the lowest optical mode at Γ is 38 cm⁻¹, with 100% of its kinetic energy on I; and the lowest mode of the waves that double the cell, at q = (0, 0, 3/2), is 18 cm⁻¹, moving the atoms mostly perpendicular to c, with 80% of its kinetic energy on I and 20% on Y. Under 40 cm⁻¹ the fit can be off by tens of cm⁻¹, and can hide a weak instability. A mode can be low because its atoms are heavy, so these shares needn't show which atom is held most loosely.", "A separate calculation of its harmonic spectrum, by frozen waves, found no imaginary mode at its own wavevectors."]}, "run_times": {"this_property": ["Drawing of randomly displaced supercells: 1 s on 4 vCPUs (AMD EPYC).", "r²SCAN+rVV10 single point, 120 runs: from 12 s (32 atoms, 2 k-points) to 26 s (40 atoms, 2 k-points) on 4 vCPUs (AMD EPYC), summing to 37 min.", "r²SCAN+rVV10 single point, 54 runs: from 7 s (32 atoms, 4 k-points) to 20 s (40 atoms, 2×2×2 k-mesh) on 16 vCPUs (AMD EPYC), summing to 9.1 min.", "r²SCAN DFPT permittivity and Born charges with their ground state (8 atoms, 3×3×3 k-mesh, further k-points of its own for the field's response): 13 s on 16 vCPUs (AMD EPYC).", "phono3py and FourPhonon, phonon Boltzmann transport with three-phonon scattering and randomly sampled four-phonon processes, after a fit of force constants to given forces (8 atoms, 1,089 three-phonon q-points): 2.8 min on 16 vCPUs (AMD EPYC).", "Together these used 5.7 vCPU-hours."]}}